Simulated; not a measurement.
{"formula": "C5H6S4", "space_group": "C2/c", "property": "Bader charges", "method": {"name": "r²SCAN+rVV10, with Bader's analysis of the density", "program": "our DFT code", "known_error": "In our tests on over 100 crystals, our DFT code's and VASP's mean charges of an element differed by 0.01 e in the median, and by about 0.3 e at most, in perchlorates, where our DFT code's match a calculation with all the electrons."}, "notes": ["Sites are numbered by element in the order of the structure's list, and are given only where an element's atoms differ by 0.05 e or more.", "A Bader charge is not an oxidation state: in a salt it's usually smaller, and in an alloy it also counts how the atoms share the space.", "Our own script averages the atoms' charges, and gives any maximum of the density on a bond between two like atoms of a non-metal or metalloid to those atoms.", "The remaining notes are on the crystal's structure and ground state.", "In a crystal of molecules, the gap in r²SCAN+rVV10 was typically 35 to 45% narrower than by G₀W₀ in our tests."], "values": {"mean_charges_e": {"C": -0.19, "H": 0.06, "S": 0.15}, "charges_of_unlike_sites_e": {"C1": -0.11, "C2": -0.02, "C3": -0.41, "C4": -0.47, "C5": 0.07, "H1": 0.08, "H2": 0.04, "H3": 0.06, "H4": 0.03, "H5": 0.03, "H6": 0.1, "S1": 0.23, "S2": 0.01, "S3": 0.2, "S4": 0.17}, "mean_basin_volumes_Å3": {"C": 10.1, "H": 6.0, "S": 26.2}}, "structure": {"cell": {"a": 15.501, "b": 7.52, "c": 13.342, "beta": 96.29}, "sites": [["C", "8f", 0.0016, 0.2322, 0.4477], ["C", "8f", 0.0703, 0.1997, 0.1366], ["C", "8f", 0.1524, 0.4037, 0.5151], ["C", "8f", 0.2222, 0.0204, 0.8864], ["C", "8f", 0.2263, 0.4926, 0.0207], ["H", "8f", 0.0242, 0.2936, 0.9877], ["H", "8f", 0.0487, 0.12, 0.1974], ["H", "8f", 0.0345, 0.1079, 0.4709], ["H", "8f", 0.0981, 0.3237, 0.168], ["H", "8f", 0.1218, 0.1259, 0.1053], ["H", "8f", 0.2569, 0.0802, 0.0445], ["S", "8f", 0.0831, 0.3803, 0.406], ["S", "8f", 0.1305, 0.1369, 0.8567], ["S", "8f", 0.1304, 0.2958, 0.6245], ["S", "8f", 0.2381, 0.3988, 0.7096]], "relaxed_in": "r²SCAN+rVV10", "starting_structure": "a measured one from the Crystallography Open Database"}, "ground_state": {"method": "r²SCAN+rVV10", "program": "our DFT code", "energy_above_hull_meV_per_atom": 136, "magnetic_order": "none"}, "notes_on_the_results": {"notes": ["The remaining notes are on the crystal's structure and ground state.", "Its volume ends 6% smaller and its cell's c ends 7% shorter than in the measured structure from which it began. The calculation leaves out thermal and zero-point expansion."]}, "run_times": {"this_property": ["Our DFT code, r²SCAN+rVV10 single point with Bader charges (60 atoms, 64 k-points): 41 s on 16 vCPUs (Intel Xeon)."]}}